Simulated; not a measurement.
{"formula": "HoRh2", "space_group": "Fd-3m", "property": "an error bar on a formation energy", "method": {"name": "BEEF-vdW's ensemble, starting from the crystal as relaxed in r²SCAN", "program": "VASP 6.6.1", "settings": {"compare": "elements"}, "run_in": "BEEF-vdW", "as_run": ["Energies in BEEF-vdW, by VASP. Each spread is one standard deviation over its ensemble of functionals, with the structures and densities held.", "The crystal was relaxed again in BEEF-vdW, without spin, as its ground state had no moments, and its volume grew by 3.7%."], "by_quantity": ["formation energy: BEEF-vdW, with its ensemble's spread"], "in_general": "The crystal, its elements and competing phases are relaxed in BEEF-vdW, which has an ensemble of variants (Wellendorff et al., 2012). All variants are GGAs with the same dispersion, so their spread misses shared errors. Of our 124 nonmagnetic compounds, 65% had a measured enthalpy within one spread. BEEF-vdW's formation enthalpies averaged 0.18 eV per atom too shallow for insulators, 0.12 for carbides, nitrides and borides, and about right for intermetallics. VASP gives the energies, their parts, forces and stresses, and ASE makes the ensemble's members from the parts. Our own scripts step the structures to their minima, take differences between phases, and work out the members' spread and shares.", "caveats": ["Our PAW files hold the 4f electrons of Ho in the core, as those of a trivalent ion, so its 4f moments and levels are left out unless a method treats that shell by name."]}, "notes": ["Energies in BEEF-vdW, by VASP. Each spread is one standard deviation over its ensemble of functionals, with the structures and densities held.", "It wasn't set against any competing phase."], "structure": {"origin_choice": 2, "cell": {"a": 7.461}, "sites": [["Ho", "8a", 0.125, 0.125, 0.125], ["Rh", "16d", 0.5, 0.5, 0.5]], "relaxed_in": "r²SCAN", "starting_structure": "a measured one from the Crystallography Open Database"}, "values": {"formation_energy_in_BEEF-vdW_in_eV_per_atom": -0.76, "spread_of_the_formation_energy_over_BEEF-vdW's_ensemble_in_eV_per_atom": 0.08}, "notes_on_the_results": {"notes": ["The crystal was relaxed again in BEEF-vdW, without spin, as its ground state had no moments, and its volume grew by 3.7%.", "Formation energy: −0.760 eV per atom, with a spread of 0.080, from hcp Ho (space group P6_3/mmc) and fcc Rh (space group Fm-3m)."], "on_the_method": {"uncertainty_of_the_calculation": {"formation energy": "0.08 eV per atom"}}}, "run_times": {"this_calculation": ["VASP, BEEF-vdW single point, 2 runs (6 atoms): 18 s (4×4×4 k-mesh, light settings) and 27 s (432 k-points) on 16 vCPUs.", "The learned potential PET-OMat, finite-difference Hessian to precondition DFT's relaxation (6 atoms): 8 s on 4 vCPUs (Intel Xeon).", "VASP, BEEF-vdW relaxation (6 atoms, 6×6×6 k-mesh, 4 steps): 2.1 min on 16 vCPUs (AMD EPYC).", "VASP, BEEF-vdW single point with its error ensemble, 3 runs: from 21 s (2 atoms, 2,250 k-points) to 57 s (6 atoms, 432 k-points) on 16 vCPUs, summing to 1.8 min.", "Together these used 74 vCPU-minutes."]}}